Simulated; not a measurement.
{"formula": "AgIn(SeO4)2", "space_group": "R-3", "property": "lattice thermal conductivity", "of": {"temperature_K": 300}, "method": {"name": "harmonic phonons by finite displacements in r²SCAN", "program": "Our DFT code for the forces and phonopy 4.13 for the interpolation, with our own scripts for the force constants and sums", "known_error": "In our tests of r²SCAN, 11 of 136 crystals with a measured structure had an imaginary mode, and in 7 crystals whose lowest mode was at 20i to 73i cm⁻¹, VASP's lay within 9 cm⁻¹ of it."}, "notes": ["Wavevectors q are in the reciprocal axes of the conventional cell.", "The remaining notes are on the crystal's structure and ground state.", "r²SCAN puts Cu's and Ag's filled d levels too high, so such a compound's gap is typically 0.8 to 1.5 eV too narrow, and can close."], "structure": {"cell": {"a": 5.011, "c": 22.029}, "sites": [["Ag", "3a", 0, 0, 0], ["In", "3b", 0, 0, 0.5], ["Se", "6c", 0, 0, 0.2508], ["O", "6c", 0, 0, 0.3241], ["O", "18f", -0.001, 0.3107, 0.225]], "relaxed_in": "r²SCAN", "starting_structure": "a calculated one from the Alexandria database"}, "values": {"conductivity_W_per_m_K": null}, "ground_state": {"method": "r²SCAN", "program": "our DFT code", "energy_above_hull_meV_per_atom": 27, "magnetic_order": "none"}, "notes_on_the_results": {"notes": ["No conductivity was calculated, since the Boltzmann equation needs every phonon to be real.", "There are imaginary modes at 3 of the 4 wavevectors that were calculated. The lowest calculated mode is 28i cm⁻¹ at q = (0, 1/2, 1). It has 48% of its kinetic energy on Ag, 24% on O, 15% on In and 14% on Se. So the crystal would distort at 0 K, unless zero-point motion prevents it. Heat can make such a structure stable, which harmonic phonons can't show."]}, "run_times": {"this_property": ["Our DFT code, r²SCAN single point (12 atoms, 200 k-points): 13 s on 4 vCPUs (Intel Xeon).", "Our DFT code, r²SCAN single point, 59 runs: from 7 s (12 atoms, 200 k-points) to 40 s (24 atoms, 100 k-points) on 16 vCPUs, summing to 16 min.", "Our DFT code, r²SCAN DFPT permittivity and Born charges with their ground state (12 atoms, 81 k-points, further k-points of its own for the field's response): 14 s on 16 vCPUs (AMD EPYC).", "phonopy, phonon spectrum and thermal properties from given force constants (12 atoms): 7 s on 4 vCPUs (AMD EPYC).", "phonopy, phonon density of states from given force constants (12 atoms): 3 s on 4 vCPUs (AMD EPYC).", "Together these used 4.3 vCPU-hours."]}}